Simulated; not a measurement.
{"material": "amorphous In₅₄Zn₄₆ oxide", "nominal_atomic_percent": {"In": 23.79, "O": 55.95, "Zn": 20.26}, "how_its_cells_were_made": "The learned potential PET-MAD-S 1.6 cooled 6 melts of about 101 atoms (starting temperature 3000 to 3300 K) at 66 to 650 K/ps, with its pressure corrected to DFT's, to 45% of their starting temperature, and then to 300 K in a few ps. VASP, in r²SCAN+rVV10 without spin, then relaxed each glass's atoms and volume at 0 K. Springs kept the hot anions from pairing. So fast a quench leaves more disorder than a real glass has, and the composition may really crystallise or unmix.", "cell": "Number 1 of 6. One cell's values scatter about the glass's.", "atoms_in_the_cell": {"In": 24, "O": 56, "Zn": 20}, "structure": {"method": "A learned potential's quench, last relaxed in r²SCAN+rVV10 by our DFT code.", "cubic_cell_side_angstrom": 10.908, "positions_angstrom": {"In": [[4.58, 9.75, 9.94], [8.53, 6.08, 2.73], [0.03, 5.69, 7.0], [7.99, 3.2, 6.43], [6.63, 9.06, 2.34], [2.62, 1.51, 4.33], [1.8, 8.31, 5.66], [7.97, 3.33, 1.53], [9.75, 1.95, 8.59], [8.63, 8.35, 5.42], [9.55, 0.57, 3.65], [6.49, 7.18, 8.12], [9.0, 4.97, 9.62], [6.15, 6.14, 0.26], [6.4, 0.65, 4.59], [0.25, 0.09, 6.32], [3.09, 4.1, 1.51], [1.25, 10.22, 9.29], [3.11, 7.29, 8.43], [0.74, 5.87, 2.6], [5.3, 8.67, 5.54], [4.83, 1.1, 1.73], [7.33, 10.85, 7.53], [2.75, 2.02, 9.71]], "O": [[2.36, 10.57, 5.59], [4.87, 4.57, 0.39], [3.22, 0.19, 8.86], [7.59, 2.05, 8.19], [4.39, 8.84, 7.46], [3.56, 8.0, 4.52], [2.14, 3.45, 3.38], [5.71, 7.18, 2.04], [9.56, 7.18, 6.79], [1.01, 4.22, 0.88], [0.84, 9.22, 7.42], [5.79, 7.94, 10.01], [9.5, 3.04, 10.33], [2.14, 3.81, 8.9], [6.08, 3.75, 6.02], [5.42, 0.69, 6.52], [8.15, 5.3, 0.75], [10.46, 9.24, 9.91], [0.35, 1.51, 4.63], [10.08, 4.72, 3.3], [7.26, 4.39, 3.16], [5.25, 9.87, 3.8], [3.18, 2.67, 6.01], [4.7, 2.75, 8.9], [4.66, 5.91, 7.97], [10.69, 6.02, 9.12], [10.54, 10.26, 2.13], [7.16, 9.78, 5.73], [1.99, 8.85, 1.89], [7.91, 8.76, 8.24], [2.72, 8.77, 9.95], [9.54, 3.97, 7.54], [9.46, 1.89, 1.88], [4.36, 5.18, 4.46], [2.89, 0.39, 2.66], [10.15, 9.77, 4.87], [7.59, 0.03, 2.95], [6.3, 10.82, 9.4], [8.22, 1.7, 5.05], [6.5, 7.02, 6.02], [6.75, 1.84, 0.69], [2.83, 6.14, 10.18], [0.92, 4.26, 5.81], [8.0, 7.87, 3.54], [5.05, 2.0, 3.61], [3.5, 2.25, 0.7], [7.11, 5.57, 9.23], [1.08, 0.97, 10.78], [0.82, 1.44, 7.94], [9.43, 0.15, 7.59], [8.09, 9.45, 0.79], [1.95, 6.62, 6.89], [0.64, 7.26, 4.29], [10.22, 7.19, 1.8], [5.03, 10.07, 1.07], [2.74, 6.1, 2.12]], "Zn": [[6.27, 1.94, 9.68], [0.15, 8.71, 3.16], [8.16, 0.47, 1.11], [1.64, 3.04, 7.18], [4.19, 4.61, 9.41], [0.05, 2.53, 0.71], [3.47, 9.44, 3.02], [2.56, 7.53, 0.62], [9.97, 8.8, 0.76], [4.26, 6.67, 3.22], [4.87, 2.52, 7.0], [0.13, 3.37, 4.19], [1.19, 5.11, 10.05], [1.42, 10.77, 1.48], [9.94, 8.43, 8.26], [7.42, 9.24, 10.01], [5.22, 5.51, 6.17], [2.7, 4.47, 5.02], [5.7, 3.78, 4.02], [3.71, 10.72, 7.01]]}}, "density": {"method": "The volume that VASP's r²SCAN+rVV10 gave after the learned potential's quench.", "known_error": "It was 4% from the measured density (root mean square) in 45 oxide glasses and dense films.", "g_per_cm3": 6.34}, "thermal_conductivity": {"method": "Calculated by the harmonic theory of Allen and Feldman, in r²SCAN+rVV10 without spin, by our plane-wave PAW DFT code. That relaxed the cell's atoms again at its volume, to 0.003 eV/Å, and found its force constants by perturbation theory, at 500 eV and Γ. They were interpolated to 4×4×4 wavevectors, with the long-ranged forces of the Born charges. A mode's diffusivity sums its couplings to the others by the heat flux, and we gave that sum's delta function a Gaussian's standard deviation of 0.94 meV, which is four spacings of the lower half of the modes. The modes have Bose–Einstein statistics, and the structure is frozen at every temperature. Anharmonicity, the long free paths of sound waves, any electrons' heat and a film's interfaces are left out.", "known_error": "It usually reads low, and it failed its check on films. For about 55 bulk oxide glasses at room temperature, it gave a median 0.8 of the measured value, and 0.65 to 1.1 for eight in ten. About a quarter of those were measured as diffusivities, which we multiplied by our own heat capacities. For 19 oxide and nitride films the median was 0.8 too, but that range was 0.5 to 1.6, and it predicted the changes between one laboratory's films no better than assuming none. In–Zn and In–Ga–Zn oxides read 0.45 to 0.75, and no oxide of Hf or Zr could be checked. Other temperatures are nearly unchecked, and the cold values can be much lower still, as Si₃N₄'s was at 100 K.", "at_300_k_w_per_m_k": 0.761, "along_x_y_and_z_at_300_k_w_per_m_k": [0.713, 0.78, 0.789], "by_temperature_w_per_m_k": {"100 K": 0.449, "150 K": 0.577, "200 K": 0.663, "250 K": 0.721, "300 K": 0.761, "400 K": 0.807, "500 K": 0.832, "600 K": 0.847}}, "dielectric_response": {"method": "Perturbation theory in r²SCAN+rVV10 by our DFT code, on a shifted 2×2×2 mesh, with the ions' part from the harmonic modes at Γ. One soft mode can dominate that part in a cell.", "known_error": "These weren't themselves checked against measurements. In 356 oxide cells both constants were a median 2% above those of a method in VASP, whose static constant erred by about 25% against measured oxides. That one was 1.6 to 1.8 times too high for five of nine films with much La or Zr, and only 0.4 to 0.6 of the four highest measured constants, those of Nb₂O₅, SrTa₂O₆, LaLuO₃ and a bismuth borate.", "electronic_dielectric_constant": 4.54, "static_dielectric_constant": 14.1, "mean_born_charges_e": {"In": 3.19, "O": -2.12, "Zn": 2.1}}, "notes_on_the_results": {"remarks": ["4 of the 6 melts showed Bragg peaks at first, and ended amorphous only when cooled again, faster."]}, "run_times": ["r²SCAN+rVV10 relaxation, perturbation theory with a field and Allen–Feldman sums in our DFT code (100 atoms): 695 s on 16 vCPUs (AMD EPYC)."]}